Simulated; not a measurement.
{"formula": "Ca2Ag3Sn", "space_group": "Fmmm", "property": "electric field gradients and quadrupole couplings", "method": {"name": "r²SCAN", "program": "dft", "known_error": "In our tests on 74 crystals, 83 quadrupole couplings of various elements lay typically 10% from the measured ones, and within 25% four times in five, though small ones can be far off."}, "notes": ["The gradients are for atoms at rest. Vzz is the tensor's principal value of largest size. A coupling is the size of eQVzz/h, for the isotope's tabulated quadrupole moment Q (Stone, IAEA, INDC(NDS)-0833, 2021). A site's number counts its element's sites in the structure's order.", "Spin–orbit coupling is left out, which can move the gradients at and beside Sn. In our tests it moved some heavy elements' by next to nothing, and Bi's in Bi₂Se₃ by over half."], "caution": "Some of these results are doubtful; see the notes after them.", "structure": {"cell": {"a": 7.316, "b": 9.516, "c": 16.675}, "sites": [["Ca", "8f", 0.25, 0.25, 0.25], ["Ca", "8g", 0.2424, 0, 0], ["Ag", "8i", 0, 0, 0.1669], ["Ag", "16m", 0, 0.2488, 0.0822], ["Sn", "8i", 0, 0, 0.335]], "relaxed_in": "r²SCAN", "starting_structure": "a calculated one from the Alexandria database"}, "values": {"sites": {"Ca1": {"Vzz_1e21_V_per_m2": 0.56, "asymmetry": 0.18, "Vzz_axis": "along c", "isotope": "43Ca", "quadrupole_coupling_size_MHz": 0.551, "highest_NQR_line_MHz": 0.118}, "Ca2": {"Vzz_1e21_V_per_m2": 0.84, "asymmetry": 0.1, "Vzz_axis": "along b", "isotope": "43Ca", "quadrupole_coupling_size_MHz": 0.83, "highest_NQR_line_MHz": 0.178}, "Ag1": {"Vzz_1e21_V_per_m2": -7.56, "asymmetry": 0.53}, "Ag2": {"Vzz_1e21_V_per_m2": 10.6, "asymmetry": 0.86}, "Sn": {"Vzz_1e21_V_per_m2": 13.8, "asymmetry": 0.05}}}, "ground_state": {"method": "r²SCAN", "program": "dft", "energy_above_hull_meV_per_atom": 67, "magnetic_order": "none"}, "notes_on_the_results": {"notes": ["At Ag1, Ag2 and Sn, a coarser mesh of k-points may change the gradient by up to a quarter, or by 0.04 × 10²¹ V/m² where it is small.", "Where the asymmetry is near 1, Vzz's sign and axis say little."]}, "run_times": {"this_property": ["r²SCAN single point with electric field gradients, 2 runs (12 atoms): 13 s (320 k-points) and 20 s (720 k-points) on 16 vCPUs (AMD EPYC)."]}}